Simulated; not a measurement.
{"formula": "CaCuO2", "space_group": "C2/m", "property": "magnetic ground state among collinear orders", "method": {"name": "r²SCAN+U (U = 3 eV on Cu)", "program": "dft", "known_error": "It can choose the wrong order, or give one to a crystal that really has none, and on three antiferromagnets of divalent Cu in our tests, r²SCAN with a U made the strongest coupling 1.3 to 1.9 times the measured one. Its competing phases and elements may have used any of our builds. Put on one zero, their energies agreed within 0.13 meV per atom in nine of ten, but about one magnetic run in fifty ended in another state."}, "notes": ["The moments are spins alone, and a site's is that within a sphere whose radius is about 0.4 of its atom's shortest bond.", "In our tests on ten oxides and oxychlorides of divalent Cu, the gap in r²SCAN with a U missed measured ones by 0.4 eV on average, and was from 1.0 too narrow to 0.4 too wide."], "caution": "Some of these results are doubtful; see the notes after them.", "structure": {"cell": {"a": 6.308, "b": 2.993, "c": 6.038, "beta": 121.58}, "sites": [["Ca", "2a", 0, 0, 0], ["Cu", "2c", 0, 0, 0.5], ["O", "4i", 0.4425, 0, 0.2562]], "relaxed_in": "r²SCAN+U (U = 3 eV on Cu)", "starting_structure": "a calculated one from the Alexandria database"}, "values": {"magnetic_order": "antiferromagnetic", "kind_of_order_is_decided_in_this_method": true, "net_moment_μB_per_formula_unit": 0.0, "site_moments_μB": {"Cu": [0.66, -0.66], "O": [0.16, -0.16]}, "list_of_orders": [{"order": "the ground state's order (spins opposed in none of the Cu–Cu pairs at 2.99 Å, none at 3.49 Å and all at 5.36 Å)", "energy_meV_per_magnetic_atom": -3.5}, {"order": "spins opposed in none of the Cu–Cu pairs at 2.99 Å, half at 3.49 Å and half at 5.36 Å", "energy_meV_per_magnetic_atom": -3.2}, {"order": "spins opposed in none of the Cu–Cu pairs at 2.99 Å, half at 3.49 Å and all at 5.36 Å", "energy_meV_per_magnetic_atom": -3.2}, {"order": "spins opposed in none of the Cu–Cu pairs at 2.99 Å, all at 3.49 Å and none at 5.36 Å", "energy_meV_per_magnetic_atom": -3.0}, {"order": "parallel spins", "energy_meV_per_magnetic_atom": 0}, {"order": "spins opposed in all of the Cu–Cu pairs at 2.99 Å, half at 3.49 Å and half at 5.36 Å", "energy_meV_per_magnetic_atom": 8.5}]}, "ground_state": {"method": "r²SCAN+U", "program": "dft", "energy_above_hull_meV_per_atom": 47}, "notes_on_the_results": {"notes": ["By their coarse meshes of k-points, the list's energies can be several meV off.", "Another structure of this formula, one from the Materials Project in space group P4/mmm, lies 34 meV per atom below the crystal.", "Spins are parallel out to 3.49 Å, and opposed in all of the Cu–Cu pairs at 5.36 Å and in none at 5.49 Å. The spins form alternating (001) layers, 5.1 Å apart.", "This is the lowest state found from 13 collinear starts. The list's distances and energies, per Cu, are from rougher runs with fewer k-points, on the structure relaxed from parallel spins. With the full k-points, and relaxed only where that promised a gain, this state lies 3.5 meV per Cu below parallel spins. Relaxing this order promised next to no gain, so its structure is the one to which the parallel start relaxed. The list leaves out further states, from −3.0 up.", "The electrons with a U may settle in several states, and this is the lowest that a search found in this cell."]}}